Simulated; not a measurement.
{"formula": "UAs2", "space_group": "P4/nmm", "property": "relaxed structure and ground state", "method": {"name": "r²SCAN", "program": "dft", "spin_orbit_shift_from": {"band gap": "r²SCAN+SOC", "formation energy": "r²SCAN+SOC"}, "in_general": "The crystal is relaxed with density functional theory in a plane-wave PAW code, using r²SCAN, a meta-GGA functional, with spin. DFT starts from a learned potential's guess (PET-MAD or PET-OMat) where that lies near the starting structure, and from the starting structure too where the guess goes far. A few collinear magnetic orders are tried wherever a moment survives, and the relaxation keeps the starting symmetry unless such an order lowers it. All this is at 0 K, for perfectly ordered crystals, without zero-point energy, spin–orbit coupling, a Hubbard U or long-range dispersion forces.", "caveats": ["The moments on uranium are the spins alone, without the orbital moment, which opposes the spin and is usually as large or larger. The real moments on uranium, and their order, may be quite different, and in many such metals they vanish.", "DFT can miss strong correlation in the 5f bands of uranium, so the real states at the Fermi level may be quite different.", "In our tests, r²SCAN's volumes for metals with moments on uranium ran from 4% too small to 7% too large."]}, "notes": ["A partly filled 5f shell has several states in r²SCAN, and a calculation can end in one that is up to 0.1 eV per atom above the lowest, with another gap and another ranking of the magnetic orders. In our tests, r²SCAN's volumes for metals with moments on uranium ran from 4% too small to 7% too large.", "The moments on uranium are the spins alone, without the orbital moment, which opposes the spin and is usually as large or larger. The real moments on uranium, and their order, may be quite different, and in many such metals they vanish.", "Uranium has no stable isotope, so this crystal is radioactive."], "caution": "Some of these results are doubtful; see the notes after them.", "structure": {"origin_choice": 2, "cell": {"a": 3.987, "c": 8.269}, "sites": [["U", "2c", 0.25, 0.25, 0.2823], ["As", "2a", 0.75, 0.25, 0], ["As", "2c", 0.25, 0.25, 0.6387]], "relaxed_in": "r²SCAN", "starting_structure": "a measured one from the Crystallography Open Database", "before_relaxation": {"space_group": "P4/nmm", "origin_choice": 2, "cell": {"a": 3.954, "c": 8.116}, "sites": [["U", "2c", 0.25, 0.25, 0.2827], ["As", "2a", 0.75, 0.25, 0], ["As", "2c", 0.25, 0.25, 0.641]]}}, "values": {"volume_Å3_per_atom": 21.91, "density_g_per_cm3": 9.8, "formation_energy_eV_per_atom": -0.888, "cohesive_energy_eV_per_atom": 4.62, "band_gap_eV": 0.0, "formation_energy_with_spin_orbit_eV_per_atom": -0.909, "band_gap_with_spin_orbit_eV": 0.0, "magnetic_order": "antiferromagnetic", "net_spin_moment_μB_per_formula_unit": 0.0, "largest_atomic_spin_moment_μB": 1.91}, "measured": ["Measured at an unlisted temperature: a = 3.954 Å and c = 8.116 Å (Journal de Physique (Paris) 26, 561, 1965; COD 1541347). The relaxed volume is 3.6% larger. In the measured cell, the relaxed fractional coordinates put every atom within 0.02 Å of its measured place."], "notes_on_the_results": {"notes": ["Relaxed UAs₂: space group P4/nmm, 6 atoms in the primitive cell, 21.91 Å³ per atom, 9.80 g/cm³", "Neighbours: U has 9 As (4 at 2.89, 1 at 2.95 and 4 at 3.07 Å). As1 has 4 As at 2.82 Å and 4 U at 3.07 Å. As2 has 5 U (4 at 2.89 and 1 at 2.95 Å). The shortest U–U distance is 3.99 Å.", "Formation energy: −0.888 eV per atom, from α-U (space group Cmcm) and black As (space group Cmce, not its usual form).", "Magnetism: antiferromagnetic, with no net moment. Spins are opposed in half of the U–U pairs at 3.99 Å and in half at 4.57 Å. The spins form (100) layers 2.0 Å apart, two up and two down. The moments within atomic spheres, whose radii are about 0.4 of each atom's shortest bond and so grow with it, are U ±1.91, As1 ±0.03 μB.", "This is the lowest state found from seven collinear starts. On the structure to which parallel spins first relaxed, rougher runs with fewer k-points give the states these energies in meV per U, by the share of U–U pairs that are opposed: this order (half at 3.98 Å, half at 4.59 Å and half at 5.47 Å), −80; none at 3.98 Å, all at 4.59 Å and none at 5.47 Å, −6.5; parallel, 0; none at 3.98 Å, none at 4.59 Å and all at 5.47 Å, +2.1; all at 3.98 Å, half at 4.59 Å and half at 5.47 Å, +16.6. With each relaxed and with the full k-points, this state lies 52 meV per U below parallel spins. The list leaves out further states, from +3.5 up.", "The fillings of the 5f orbitals in these states weren't compared, so some of the difference between them may not be a coupling of the spins. A test from parallel spins can end in the filling that they have here, and so can't rule that out.", "Parallel spins gain 43 meV per U by a distortion that changes the crystal's symmetry, to which an opposed order led, and the comparison allows for that. Much of that gain may come from another filling of the f orbitals, and not from the atoms' moves.", "This order strains the crystal by up to 1.4% and shifts atoms by up to 0.05 Å, which is averaged out in the structure above.", "Band gap (r²SCAN): none, so it is a metal. The density of states at the Fermi level, averaged over about 0.1 eV, is 0.46 per eV per atom. DFT can miss strong correlation in the 5f bands of uranium, so the real states at the Fermi level may be quite different.", "In r²SCAN it is a metal with spin–orbit coupling and without it. The coupling raises the density of states at the Fermi level by 0.07 per eV per atom, to 0.53.", "Spin moments in μB with the coupling (and without it, on the same k-mesh), given without their signs, and started from the ground state's own along c: U 1.69 (1.90). Orbital moments aren't counted.", "In r²SCAN the coupling lowers the formation energy by 0.021 eV per atom, to −0.909."]}, "run_times": {"this_calculation": ["r²SCAN single point, 11 runs: from 16 s (6 atoms, 64 k-points, spin-polarised) to 84 s (12 atoms, 150 k-points, spin-polarised, light settings) on 4 vCPUs, summing to 9.4 min.", "r²SCAN single point, 6 runs (12 atoms, spin-polarised): from 26 s to 4.9 min (both of those: 192 k-points, light settings) on 16 vCPUs (AMD EPYC), summing to 9.6 min.", "r²SCAN relaxation, 4 runs (spin-polarised): from 48 s (6 atoms, 294 k-points, 8 steps) to 26 min (12 atoms, 168 k-points, 12 steps) on 16 vCPUs (AMD EPYC), summing to 35 min.", "r²SCAN relaxation, with its SCF unconverged (12 atoms, 168 k-points, spin-polarised): 2.5 min on 16 vCPUs (AMD EPYC).", "r²SCAN single point with band energies (12 atoms, 324 k-points, bands at 242 k-points, spin-polarised): 97 s on 16 vCPUs (AMD EPYC).", "r²SCAN single point with density of states (12 atoms, 72 k-points, 576-point k-mesh for the density of states, spin-polarised): 35 s on 16 vCPUs (AMD EPYC).", "r²SCAN+SOC single point with density of states (12 atoms, 72 k-points, 576-point k-mesh for the density of states): 9.0 min on 16 vCPUs (AMD EPYC).", "Together these used 16 vCPU-hours."]}}